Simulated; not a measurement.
{"formula": "Fr2MoOCl5", "space_group": "I4mm", "property": "magnetic ordering temperature, exchange couplings and magnons", "method": {"name": "r²SCAN+U+rVV10 (U = 2.7 eV on Mo) fit to collinear orders' energies, with a classical Monte Carlo", "program": "The DFT code and UppASD 6.0.2", "known_error": "On oxides and fluorides with a U it was mostly too low, and came within a quarter of the measured ordering temperature for 7 of 9 in our first test but only 1 of 11 in a second, where it gave 0.1 to 2 times the measured one, and it was far too high for a ferromagnetic iodide."}, "notes": ["The couplings are from the energies of collinear orders, with the relaxed crystal held. 10 runs were made, in cells of up to 36 atoms. The k-meshes have 12 to 36 points.", "The Curie–Weiss temperature is much rougher than an ordering temperature, and can have the wrong sign where couplings compete.", "A coupling's neighbours are the number of such pairs that an atom of its first site has, on average.", "With the same couplings, quantum spins S would have mean-field and Curie–Weiss temperatures (S + 1)/S times as large as these classical ones.", "With a U the couplings and magnons may still be too strong. Classical spins order too low, which can hide that in the temperature.", "The values leave out spin–orbit coupling.", "The remaining notes are on the crystal's structure and ground state.", "Nearly all the compounds of Fr from which the hull is built are copies of like elements' compounds, so a missing competing phase is likelier than usual.", "r²SCAN+U+rVV10 can choose the wrong magnetic order, or give one to a crystal that really has none.", "A U can give moments to a compound with one d electron that really has none, as it does the metal SrVO₃, and VO₂, whose ions really pair."], "caution": "Some of these results are doubtful; see the notes after them.", "structure": {"cell": {"a": 7.203, "c": 10.42}, "sites": [["Fr", "4b", 0, 0.5, 0], ["Mo", "2a", 0, 0, 0.2306], ["O", "2a", 0, 0, 0.0693], ["Cl", "2a", 0, 0, 0.4767], ["Cl", "8c", 0.2361, 0.2361, 0.2508]], "relaxed_in": "r²SCAN+U+rVV10 (U = 2.7 eV on Mo)", "starting_structure": "a guess, made by putting other elements into another crystal's structure, with its cell estimated from like compounds, by learned potentials and a fit to DFT's volumes"}, "values": {"neel_temperature_K": 2.7, "mean_field_temperature_K": 6.4, "curie_weiss_temperature_K": -6.8, "model_keeps_the_order": true, "magnon_bandwidth_meV": 3.4, "fastest_magnon_speed_km_per_s": 2.6, "mean_spins_with_what_they_induce_μB": {"Mo": 1.0}, "chief_couplings": [{"pair": "Mo–Mo", "distance_Å": 7.2, "neighbours": 4, "spins": "opposed", "J_meV": -0.41}, {"pair": "Mo–Mo", "distance_Å": 7.29, "neighbours": 8, "spins": "half opposed", "J_meV": -0.01}]}, "ground_state": {"method": "r²SCAN+U+rVV10", "program": "dft", "energy_above_hull_meV_per_atom": 0, "magnetic_order": "antiferromagnetic"}, "notes_on_the_results": {"notes": ["They are fitted to E = −Σ J e·e over pairs of unit vectors, so a positive J favours parallel spins. There are 2 couplings, out to 7.3 Å, which take in those of longer bonds. The fit misses the energies by 0.00 meV per spin, where those energies span 1.7 meV per spin.", "All of one atom's couplings add up to: Mo +1.65 meV. In such a sum each counts as positive where it favours this order. In the model, parallel spins lie 1.7 meV per spin above this order, with the structure held.", "In the model this order is stable against every small turn, so no spiral, canting or other order lies lower.", "In one direction its order has next to no stiffness, since its layers or chains are hardly coupled or since couplings cancel, and a lone layer or chain of such spins never quite orders. So the Monte Carlo's figure is only an estimate: the temperature at which the order spreads across the finite sample that was simulated, or across one of its layers. Whether and where the real crystal orders would depend on its anisotropy and on quantum fluctuations, which are left out.", "The magnons are from linear spin-wave theory without anisotropy. The long waves' speed in the slowest direction couldn't be settled.", "The remaining notes are on the crystal's structure and ground state.", "The spins lie 7.2 Å or more apart and hardly couple, so they would be paramagnetic at all but the lowest temperatures.", "The gap in r²SCAN+U+rVV10 may be too narrow, but a U on Mo or W can also open a gap in a crystal that is really a metal."]}, "run_times": {"this_property": ["r²SCAN+U+rVV10 single point, 8 runs (spin-polarised): from 32 s (18 atoms, 24 k-points) to 4.0 min (36 atoms, 12 k-points) on 16 vCPUs, summing to 14 min.", "r²SCAN+U+rVV10 single point, 2 runs (18 atoms, 36 k-points, spin-polarised): 2.8 to 3.8 min each on 4 vCPUs (Intel Xeon).", "UppASD, classical Heisenberg Monte Carlo temperature scan with the model's ground state and spin waves (2 spins and 12 couplings per cell, supercells of some thousands of spins): 25 s on 16 vCPUs (AMD EPYC).", "Together these used 4.2 vCPU-hours."]}}